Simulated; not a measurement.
{"formula": "C12H11NO3S2", "space_group": "P2_1", "property": "band gap", "method": {"name": "HSE06, without phonons or spin–orbit coupling, but for the values that name the coupling", "program": "dft", "known_error": ""}, "notes": ["Coordinates of k are in the reciprocal axes of the conventional cell."], "structure": {"cell": {"a": 7.045, "b": 12.102, "c": 7.546, "beta": 99.63}, "sites": [["C", "2a", 0.0043, 0, 0.2319], ["C", "2a", 0.0601, 0.247, 0.2337], ["C", "2a", 0.0835, 0.0229, 0.7329], ["C", "2a", 0.1005, 0.584, 0.8628], ["C", "2a", 0.0914, 0.4034, 0.7371], ["C", "2a", 0.1267, 0.5093, 0.3203], ["C", "2a", 0.2565, 0.5775, 0.416], ["C", "2a", 0.2947, 0.5744, 0.9291], ["C", "2a", 0.2881, 0.3904, 0.801], ["C", "2a", 0.3875, 0.4769, 0.8973], ["C", "2a", 0.3889, 0.2848, 0.7716], ["C", "2a", 0.4098, 0.4013, 0.3309], ["H", "2a", 0.0123, 0.337, 0.6614], ["H", "2a", 0.1237, 0.0293, 0.8789], ["H", "2a", 0.1282, 0.0974, 0.6708], ["H", "2a", 0.1567, 0.0105, 0.2816], ["H", "2a", 0.1603, 0.9517, 0.6896], ["H", "2a", 0.2291, 0.6561, 0.4742], ["H", "2a", 0.3705, 0.6422, 1.0029], ["H", "2a", 0.3566, 0.2221, 0.8669], ["H", "2a", 0.3422, 0.253, 0.6361], ["H", "2a", 0.4551, 0.796, 0.2073], ["H", "2a", 0.46, 0.9677, 0.0512], ["O", "2a", -0.0098, 0.1824, 0.0962], ["O", "2a", 0.0701, 0.2318, 0.3912], ["O", "2a", 0.1179, 0.3411, 0.1544], ["N", "2a", 0.2164, 0.4134, 0.277], ["S", "2a", 0.4588, 0.7934, 0.7102], ["S", "2a", 0.4849, 0.5209, 0.4491]], "relaxed_in": "r²SCAN+rVV10", "starting_structure": "a measured one from the Crystallography Open Database"}, "values": {"band_gap_eV": 3.98, "gap_type": "direct", "valence_top_at": "zone-boundary point k = (0.5, 0, −0.5)", "conduction_bottom_at": "zone-boundary point k = (0.5, 0, −0.5)", "least_direct_gap_eV": 3.98, "band_gap_with_spin_orbit_eV": 3.98}, "ground_state": {"method": "r²SCAN+rVV10", "program": "dft", "energy_above_hull_meV_per_atom": 282, "band_gap_eV": 3.26, "magnetic_order": "none"}, "notes_on_the_results": {"notes": ["Spin–orbit coupling doesn't change the gap in r²SCAN on this structure, and so is taken not to change HSE06's.", "The remaining notes are on the crystal's structure and ground state.", "Its volume ends 7% smaller than in the measured structure from which it began. The calculation leaves out thermal and zero-point expansion."]}, "run_times": {"this_property": ["HSE06 single point with band energies (58 atoms, 8 k-points, bands at 6 k-points): 59 s on 16 vCPUs (Intel Xeon).", "r²SCAN single point, 2 runs (58 atoms): 18 s (20 k-points) and 67 s (60 k-points) on 16 vCPUs (Intel Xeon).", "r²SCAN single point with band energies, 2 runs (58 atoms, 20 k-points): 26 s (bands at 33 k-points) and 69 s (bands at 70 k-points) on 16 vCPUs (Intel Xeon).", "r²SCAN+SOC single point with band energies (58 atoms, 20 k-points, with a search for the band edges over many further k-points): 1.7 min on 16 vCPUs (AMD EPYC).", "Together these used 90 vCPU-minutes.", "Of these, the runs added for a study of the band edges with spin–orbit coupling (methods run: r²SCAN, r²SCAN+SOC) used 75 vCPU-minutes.", "A calculation may also rest on runs that weren't added for it."]}}